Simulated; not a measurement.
{"subject": "Diffusion of one Pd adatom on Si(100)-(2×1), with one OH and one H on each dimer, and every OH on the same side of the row", "series": ["Adatoms on Si(100)-(2×1), with one OH and one H on each dimer, and every OH on the same side of the row, in which the adatom changes"], "substrate": "The cell has H₂₄O₄Si₅₆ and one adatom, in 10.87 × 10.87 Å at 90°, and is 26.5 Å high. The slab was cut from the bulk crystal, with 7 atomic layers and an H-capped back. The lowest 2 layers and their H are held. The best arrangements from annealing with the learned potential PET-MAD-S were at most 0.01 eV lower in DFT. Its lattice constants are r²SCAN+rVV10's. The clean slab was relaxed in each semilocal method, also from one random shake, which found nothing lower by over 0.02 eV.", "method": {"r²SCAN+rVV10": "Plane-wave PAW in the DFT code, with a cutoff of 570 eV (the middle of a smooth one), 2 × 2 k-points shifted off Γ, Gaussian smearing of 0.01 eV extrapolated to zero, and a dipole correction. Spin is collinear, with a free moment. Each site and saddle is converged to 0.03 eV/Å on DFT's own forces, and each saddle's DFT curvature along its path is negative or nearly zero, unless a doubt says otherwise. Forces had an SCF tolerance of 1e-6 eV an atom, which is looser than the default. Each energy had the default, and the program's search for lower electronic states.", "rev-vdW-DF2": "Converged in the same way in the same cell, with a cutoff of 510 eV. Its points began at r²SCAN+rVV10's, and it had no search of its own for other sites or paths.", "PBEsol": "Converged in the same way in the same cell, with a cutoff of 510 eV. Its points began at r²SCAN+rVV10's, and it had no search of its own for other sites or paths.", "HSE06+D3(BJ)": "Single points on r²SCAN+rVV10's structures, at 510 eV, with the search for lower electronic states. D3 has its published weights, under which its coefficients can jump along a path, so the barriers are HSE06's without it. Only each route's highest saddle was repeated.", "search": "The learned potential PET-MAD-S v1.6.0, corrected to this case's 674 r²SCAN+rVV10 points, proposed the structures. From 25 unlike places it found 36 sites and traced 204 paths between sites. Exchange with the surface's atoms isn't covered. Every energy here is DFT's, but which sites a saddle joins, and the stability of each point in other directions, rest on that corrected potential. Two uncorrected potentials also relaxed starts on and between the surface's caps. DFT tried 4 proposals of theirs, which gave no site under the lowest until then. Further rounds let routes stop at minima beneath the surface that lie above the lowest site, but DFT converged no lower route, so the sites and routes are the earlier rounds'.", "left_out": "The energies have no zero-point or thermal part, and no spin–orbit coupling. The cell is neutral, and the surface has no defects but those named."}, "known_errors": ["Against 87 measured barriers on flat faces, mostly of metals, r²SCAN+rVV10's median error is 26% (0.08 eV), more often too high than too low, which misses our mark of 20%. Between cases that share an adatom or a substrate and differ by over 0.1 eV, it has the right order in 169 of 186 pairs, with a mean error of 47% of the mean difference. The measurements have errors too, and those of different laboratories sometimes differ severalfold. Only 9 of them aren't on metals (Ge(001), Si(001), TiO2(110), graphene), and there the median error is 31% (0.09 eV), or 26% in PBEsol.", "Against 26 measured adsorption energies of metal atoms, nearly all on metals, r²SCAN+rVV10's median error is 26% (0.53 eV; always guessing the measured median gives 15%), and it binds too strongly in 21. That misses our mark of 10%.", "A harder search from other starts, begun on another potential, was made for 19 random cases of this sort (4 slower ones, on the less symmetric faces above all, had not ended, and may do worse). It changed 1 of 18 barriers by over 0.03 eV (+0.12 eV), and 3 more had a value in only one of the searches. Rearranged structures are only met by chance, and it met one over 0.1 eV below the usual search's lowest in 4 of those cases. In one its lowest site was 0.1 eV (3%) lower.", "Thicker or wider slabs of this sort weren't tried with an adatom."], "meanings": "An adsorption energy is from the clean slab and the free atom, and is negative where the atom binds. A barrier for hopping is the highest saddle on the lowest route that was found from the adatom's lowest site to a copy of it, less that site's energy. A structure counts as rearranged, and not as a site, if an atom of the slab has left its place, or if the adatom lies over 2 Å below where it would touch the slab from above (by covalent radii). The capping O isn't counted in that height, so a site may lie between the caps or under them. At a site no such O has come off the slab. Hydrogen isn't counted in that height, and at a site the hydrogens may have turned, and one may have left its atom, by up to 4.2 Å.", "doubts": ["Some of these results are doubtful; see the notes after them."], "energies_eV": {"barrier for hopping, in the easiest direction": {"r²SCAN+rVV10": 0.475, "rev-vdW-DF2": 0.421, "PBEsol": 0.579, "HSE06": 0.53}, "adsorption energy": {"r²SCAN+rVV10": -3.557, "rev-vdW-DF2": -3.18, "PBEsol": -3.82, "HSE06+D3(BJ)": -3.116}, "adsorption energy in a structure with a surface bond to H opened": {"r²SCAN+rVV10": -1.893}, "adsorption energy in the rearranged structure": {"r²SCAN+rVV10": -4.085}}, "not_found": ["The barrier for hopping in any other direction isn't given in r²SCAN+rVV10, rev-vdW-DF2, PBEsol and HSE06, as r²SCAN+rVV10's lowest route runs below the site from which it starts, by 0.17 eV on the corrected potential, so the atom may be trapped on the way. That route's top lies 0.68, 0.62, 0.72 and 0.80 eV above the site."], "agreement_between_methods": ["The barrier for hopping spans 0.158 eV among these 4 methods, or 32% of their mean size.", "The adsorption energy spans 0.704 eV among these 4 methods, or 21% of their mean size.", "They agree on the sign of each energy that more than one of them gives."], "routes_in_r²SCAN+rVV10": {"barrier for hopping, in the easiest direction": "The route runs along the dimer rows. On the corrected potential the route has 2 moves, of 3.8 and 0.0 Å, and advances by (2.7, 2.7) Å. A move of under 0.3 Å is the surface's own rearrangement, such as a dimer's flip."}, "sites_and_saddles_in_r²SCAN+rVV10": {"lowest site": {"nearest_neighbours_A": "2 H at 1.89, 3 Si at 2.36", "height_over_the_clean_slab's_outermost_atom_A": -0.97, "most_displaced_atom_of_the_slab_but_any_H_that_keeps_its_bond": "O, by 0.29 Å", "adatom's_Bader_charge_e": -0.34, "adatom's_Hirshfeld_moment_muB": 0.0, "highest_filled_and_lowest_empty_level_at_the_sampled_k_points_from_the_vacuum_eV": {"r²SCAN+rVV10": [-4.82, -3.33], "HSE06+D3(BJ)": [-5.11, -3.19]}, "atoms_around_the_adatom_A": "Pd 0.00 0.00 0.00; H 1.11 1.46 0.43; H -1.46 -1.11 0.43; Si -1.93 -0.82 -1.08; Si -0.08 0.08 -2.36; Si 0.82 1.93 -1.09; Si -3.61 0.90 -1.05; Si -0.89 3.62 -1.05; Si 1.35 -1.35 -3.57; H 3.47 -1.91 0.92; H -1.96 3.55 0.93"}, "saddle of the hop in the easiest direction": {"energy_over_the_lowest_site_eV": 0.475, "nearest_neighbours_A": "1 H at 1.68, 1 Si at 2.27", "height_over_the_clean_slab's_outermost_atom_A": -1.1, "most_displaced_atom_of_the_slab_but_any_H_that_keeps_its_bond": "O, by 0.52 Å", "adatom's_Bader_charge_e": -0.15, "adatom's_Hirshfeld_moment_muB": 0.0, "highest_filled_and_lowest_empty_level_at_the_sampled_k_points_from_the_vacuum_eV": {"r²SCAN+rVV10": [-4.76, -3.34], "HSE06+D3(BJ)": [-5.09, -3.18]}, "adatom's_rough_share_of_the_motion_along_the_path": 0.79, "atoms_around_the_adatom_A": "Pd 0.00 0.00 0.00; H -0.75 1.34 0.67; Si -1.15 1.73 -0.93; O 1.62 -1.57 0.47; H 1.10 -2.31 0.83; Si -2.09 -0.10 -2.09; Si 2.39 -2.00 -1.00; Si 0.58 2.68 -2.16; Si 0.71 -2.96 -2.29; Si -0.74 -1.50 -3.43; H -3.60 -1.37 0.51; Si 3.40 -0.18 -2.10; O -0.39 -3.99 0.56; Si 1.99 1.23 -3.39; Si -3.93 -1.00 -0.90"}, "saddle of the hop in another direction, whose barrier isn't given": {"energy_over_the_lowest_site_eV": 0.683, "nearest_neighbours_A": "1 Si at 2.23, 1 Si at 2.31, 1 Si at 2.58", "height_over_the_clean_slab's_outermost_atom_A": -1.1, "most_displaced_atom_of_the_slab_but_any_H_that_keeps_its_bond": "O, by 1.29 Å, with its neighbours 1 H at 0.96, 1 Si at 1.69 Å", "adatom's_Hirshfeld_moment_muB": 0.0, "highest_filled_and_lowest_empty_level_at_the_sampled_k_points_from_the_vacuum_eV": {"r²SCAN+rVV10": [-4.47, -3.14], "HSE06+D3(BJ)": [-4.71, -2.98]}, "adatom's_rough_share_of_the_motion_along_the_path": 0.87, "atoms_around_the_adatom_A": "Pd 0.00 0.00 0.00; Si -1.58 -1.50 -0.49; Si -0.42 0.91 -2.08; Si 1.43 1.91 -0.98; O 1.06 2.47 0.55; Si 0.35 -2.93 -0.82; H -1.95 -1.61 1.74; Si 2.99 0.02 -0.90; O -2.44 -1.81 0.93; H 3.37 -0.29 0.51; Si 2.05 -1.82 -2.07; H 0.86 -3.44 0.48; H 1.68 3.12 0.90; Si 0.77 -0.52 -3.55"}, "other site 1": {"energy_over_the_lowest_site_eV": 0.133, "nearest_neighbours_A": "1 H at 1.87, 1 H at 1.90, 2 Si at 2.36, 1 Si at 2.37", "height_over_the_clean_slab's_outermost_atom_A": -0.97, "most_displaced_atom_of_the_slab_but_any_H_that_keeps_its_bond": "O, by 0.31 Å", "adatom's_Bader_charge_e": -0.36, "adatom's_Hirshfeld_moment_muB": 0.0, "highest_filled_and_lowest_empty_level_at_the_sampled_k_points_from_the_vacuum_eV": {"r²SCAN+rVV10": [-4.96, -3.46]}, "atoms_around_the_adatom_A": "Pd 0.00 0.00 0.00; H -1.42 -1.14 0.43; H 1.14 1.46 0.43; Si -1.92 -0.83 -1.09; Si -0.06 0.08 -2.36; Si 0.84 1.93 -1.08; H 0.81 -3.49 0.62; Si -3.63 0.87 -1.03; Si -0.86 3.63 -1.03; Si 1.37 -1.35 -3.56"}, "other site 2": {"energy_over_the_lowest_site_eV": 0.133, "nearest_neighbours_A": "1 H at 1.87, 1 H at 1.90, 2 Si at 2.36, 1 Si at 2.37", "height_over_the_clean_slab's_outermost_atom_A": -0.97, "most_displaced_atom_of_the_slab_but_any_H_that_keeps_its_bond": "O, by 0.18 Å", "adatom's_Bader_charge_e": -0.36, "adatom's_Hirshfeld_moment_muB": 0.0, "highest_filled_and_lowest_empty_level_at_the_sampled_k_points_from_the_vacuum_eV": {"r²SCAN+rVV10": [-4.95, -3.46]}, "atoms_around_the_adatom_A": "Pd 0.00 0.00 0.00; H 1.14 1.43 0.43; H -1.46 -1.14 0.43; Si 0.83 1.92 -1.09; Si -0.07 0.06 -2.36; Si -1.93 -0.84 -1.09; H 3.47 -0.83 0.62; Si -0.87 3.63 -1.03; Si -3.63 0.86 -1.04; Si 1.35 -1.37 -3.56"}, "rearranged structure": {"energy_over_the_lowest_site_eV": -0.527, "place": "beneath the surface", "nearest_neighbours_A": "2 Si at 2.43, 1 Si at 2.44, 2 Si at 2.46, 1 Si at 2.73", "height_over_the_clean_slab's_outermost_atom_A": -3.24, "most_displaced_atom_of_the_slab_but_any_H_that_keeps_its_bond": "O, by 0.24 Å", "adatom's_Bader_charge_e": -0.5, "adatom's_Hirshfeld_moment_muB": 0.0, "highest_filled_and_lowest_empty_level_at_the_sampled_k_points_from_the_vacuum_eV": {"r²SCAN+rVV10": [-4.75, -3.4]}, "atoms_around_the_adatom_A": "Pd 0.00 0.00 0.00; Si 0.43 2.39 0.05; Si -2.39 -0.43 0.05; Si -1.45 1.44 1.33; Si -0.93 -1.89 -1.28; Si 1.89 0.93 -1.28; Si 0.48 -0.47 -2.65; H -1.19 1.19 2.78; Si 0.53 -3.27 -0.02; Si 3.28 -0.52 -0.02; Si 2.31 -2.30 1.20; O 1.91 -1.77 2.73; Si -3.60 0.88 -1.46; Si -0.88 3.61 -1.46; H 1.26 -2.30 3.20"}, "structure with a surface bond to H opened": {"found": "Apart from the search, by a relaxation that began with the atom inside such a bond. Here one O–H bond has gone from 0.96 to 2.52 Å, with that H 1.55 Å from the adatom.", "nearest_neighbours_A": "1 H at 1.55, 1 O at 2.01, 1 O at 2.10, 1 Si at 2.54, 1 H at 2.71, 1 Si at 2.72", "height_over_the_clean_slab's_outermost_atom_A": -0.47, "most_displaced_atom_of_the_slab_but_any_H_that_keeps_its_bond": "H, by 1.50 Å, with its neighbours 1 Pd at 1.55 Å", "adatom's_Hirshfeld_moment_muB": 0.0, "atoms_around_the_adatom_A": "Pd 0.00 0.00 0.00; H -0.05 0.01 1.54; O -1.35 -1.49 0.00; O 1.43 1.54 -0.11; Si -0.83 -1.88 -1.48; H 2.06 1.65 0.62; Si 0.12 0.03 -2.71; Si 2.00 1.00 -1.64; Si 0.95 -3.51 -1.54; Si 3.67 -0.74 -1.55; H 1.33 -3.91 -0.15; H 4.01 -1.05 -0.13"}}, "clean_surface": {"band_edges_on_a_Γ_centred_2x2_mesh_from_the_vacuum_eV": {"r²SCAN+rVV10": [-4.86, -3.55], "HSE06+D3(BJ)": [-5.15, -3.41]}, "the_same_at_the_k_points_of_the_adatom's_runs,_which_can_miss_the_edges": {"r²SCAN+rVV10": [-4.92, -3.38], "HSE06+D3(BJ)": [-5.21, -3.23]}}, "free_atom": {"moment_muB": {"r²SCAN+rVV10": 0.0, "rev-vdW-DF2": 0.0, "PBEsol": 0.0, "HSE06+D3(BJ)": 0.0}}, "notes_on_the_results": {"doubts": ["The search's lowest site opens no bond of the surface's caps. A separate start, with the atom inside one of the surface's bonds to H, ended with one O–H bond open, 1.66 eV higher in r²SCAN+rVV10. That is only a local minimum, and other such structures, which can be far lower, weren't sought.", "The search in r²SCAN+rVV10 ended with a site or path that DFT hadn't converged and that might change a barrier.", "The search in r²SCAN+rVV10 stopped at its limit of paths or time, with rival routes untraced, so a barrier may be too high, and the direction that is called the easiest is only the easiest that was found.", "r²SCAN+rVV10 converged on a lower saddle than the one given, which the search's last paths don't include, so it may have missed a lower route.", "The search met a structure in which the atom has gone beneath the surface, or displaced or reacted with its atoms, and which is 0.53 eV lower in r²SCAN+rVV10. So any barriers are those of a metastable adatom, and the barrier to that structure, which wasn't calculated, may be lower.", "In r²SCAN+rVV10 a path between sites that is lower than the hop leads down into a rearranged structure, on the corrected potential. It wasn't counted as a hop, so the atom may well sink or react before it hops, and no rates are given."]}, "run_times": ["r²SCAN+rVV10 relaxation of a clean slab (84 atoms): 84 s on 16 vCPUs (AMD EPYC).", "search for sites and paths on the learned potential PET-MAD-S v1.6.0 (85 atoms): 3,949 s on 8 vCPUs (AMD EPYC).", "r²SCAN+rVV10 single points that steer the search in the DFT code, 91 runs (85 atoms): 92 to 714 s each on 16 vCPUs (AMD EPYC, AMD EPYC 9755, Intel Xeon, Intel Xeon 6975P-C).", "search for sites and paths on the learned potential PET-MAD-S v1.6.0, corrected to the DFT points so far, 20 runs (85 atoms): 2,597 to 13,952 s each on 16 vCPUs (AMD EPYC, Intel Xeon).", "r²SCAN+rVV10 points that settle a minimum, and its search for lower states, in the DFT code, 12 runs (85 atoms): 230 to 886 s each on 16 vCPUs (AMD EPYC, Intel Xeon).", "r²SCAN+rVV10 points that settle a saddle, and its search for lower states, in the DFT code, 16 runs (85 atoms): 210 to 988 s each on 16 vCPUs (AMD EPYC, Intel Xeon).", "search for sites between the caps, on the learned potential PET-MAD-S v1.6.0 (85 atoms): 304 s on 16 vCPUs (AMD EPYC).", "search for sites between the caps, on the learned potential PET-OMat-S v1.0.0 (85 atoms): 154 s on 16 vCPUs (AMD EPYC).", "r²SCAN+rVV10 points that settle a minimum, and its search for lower states, in the DFT code, 15 runs (85 atoms): 29 to 161 s each on one H100.", "r²SCAN+rVV10 points that settle a saddle, and its search for lower states, in the DFT code, 19 runs (85 atoms): 27 to 130 s each on one H100.", "r²SCAN+rVV10 single points that steer the search in the DFT code, 116 runs (85 atoms): 12 to 29 s each on one H100.", "r²SCAN+rVV10 single point of a clean slab, with the search for lower states, in the DFT code (84 atoms): 50 s on 16 vCPUs (AMD EPYC).", "r²SCAN+rVV10 states of a free atom in the DFT code (1 atoms): 141 s on 8 vCPUs (AMD EPYC).", "r²SCAN+rVV10 single point of a clean slab, for its band edges, in the DFT code (84 atoms): 11 s on one H200.", "rev-vdW-DF2 relaxation of a clean slab, 2 runs (84 atoms): 27 to 84 s each on 16 vCPUs (AMD EPYC).", "rev-vdW-DF2 points that settle a minimum, and its search for lower states, in the DFT code, 4 runs (85 atoms): 56 to 73 s each on one H100.", "PBEsol relaxation of a clean slab, 2 runs (84 atoms): 25 to 59 s each on 16 vCPUs (AMD EPYC, Intel Xeon).", "PBEsol points that settle a minimum, and its search for lower states, in the DFT code, 4 runs (85 atoms): 59 to 80 s each on one H100.", "r²SCAN+rVV10 single points for the adatom's vibrations in the DFT code, 3 runs (85 atoms): 17 to 20 s each on one H100.", "rev-vdW-DF2 single point of a clean slab, with the search for lower states, in the DFT code (84 atoms): 55 s on 16 vCPUs (AMD EPYC).", "rev-vdW-DF2 states of a free atom in the DFT code (1 atoms): 38 s on 8 vCPUs (AMD EPYC).", "rev-vdW-DF2 points that settle a saddle, and its search for lower states, in the DFT code, 4 runs (85 atoms): 60 to 87 s each on one H100.", "PBEsol single point of a clean slab, with the search for lower states, in the DFT code (84 atoms): 62 s on 16 vCPUs (AMD EPYC).", "PBEsol states of a free atom in the DFT code (1 atoms): 21 s on 8 vCPUs (AMD EPYC).", "PBEsol points that settle a saddle, and its search for lower states, in the DFT code, 4 runs (85 atoms): 47 to 107 s each on one H100.", "HSE06+D3(BJ) single point of a clean slab, with the search for lower states, in the DFT code (84 atoms): 31 s on one H100.", "HSE06+D3(BJ) states of a free atom in the DFT code (1 atoms): 50 s on 8 vCPUs (Intel Xeon).", "HSE06+D3(BJ) single point of a clean slab, for its band edges, in the DFT code (84 atoms): 13 s on one H100.", "HSE06+D3(BJ) single points, with the search for lower states, in the DFT code (85 atoms): 56 s on one H100."]}